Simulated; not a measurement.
{"material": "amorphous SiO₂/largely crystalline HfO₂ with an oxide layer of La", "family": "dipole layers between amorphous silica and largely crystalline hafnia", "design": {"dopant": "La", "codopant": null, "share": 50}, "added_cations_1e14_per_cm2": {"La": 7.26}, "method": "Learned potentials made this structure. NEP89 quenched the two films, and PET-MAD relaxed them, and then, with every mass set to 25 u, melted the middle of the stack at 5000 K, held it at 3200 K for 4.5 ps, cooled it to 1400 K in 9 ps and then to 100 K, and relaxed it. r²SCAN at 500 eV (PAW, Γ point, dipole correction) then relaxed it for up to 12 steps, towards 0.12 eV/Å. Atoms tagged 0 stayed where the potentials put them, and those tagged 2 moved as one body. The undoped stacks' and crystalline oxides' values were calculated beforehand in the DFT code, with the same PAW files. A threshold shift is the vacuum step of a blank, which is the same stack with a layer of HfO₂, less this stack's.", "check_against_measurements": "This method missed its check: for six elements, differences between mean shifts were 0.32 V off, where 0.25 was allowed and predicting no change gives 0.44. That supports a large change's direction, and not its size. The other quantities are unchecked.", "limits": "There is no silicon channel, gate metal or fixed charge, and the layer was put at the interface by hand. The potentials have no explicit long-range electrostatics. PET-MAD's energies favour large dipoles more than r²SCAN's do, so it probably exaggerates differences between layers. The slab's free faces can set its gap. The melt's height is fixed by an assumed volume for each oxide, which the added thickness mostly repeats.", "note": "This is one small glass. Its step scatters from glass to glass by 0.6 to 1.2 V, depending on the layer, so only the mean of many is a prediction. A state's shares are as the DFT code divides it among the atoms, and another division would give other shares.", "zero_of_the_shifts": "The blank only adds HfO₂ to HfO₂, which should shift nothing, yet its vacuum step lies 0.26 ± 0.05 V from that of the stack with no layer, for an unknown cause. So the zero of these shifts is unsure by about that much, and those from the blank were mostly more negative than the measured ones.", "threshold_shift_of_all_cells_V": {"mean": -0.573, "standard_error": 0.06, "cells": 127, "mean_from_the_stack_with_no_layer": -0.309}, "r2SCAN": {"vacuum_step_hafnia_less_silica_eV": -2.354, "slab_gap_eV": 3.649, "highest_filled_state_shares": {"O": 0.94, "Si": 0.03, "Hf": 0.0, "La": 0.03}, "lowest_empty_state_shares": {"O": 0.4, "Si": 0.0, "Hf": 0.59, "La": 0.01}, "threshold_shift_V": 0.426, "largest_force_left_eV_per_angstrom": 0.082, "dopants": {"La": {"effective_coordination_number": 4.9, "oxygen_bond_angstrom": 2.408, "share_of_its_oxygens_on_Si": 0.61, "share_of_its_oxygens_on_Hf": 0.43}}, "Si_O_Si_bridges": 38, "oxygens_on_one_Si": 20, "O_O_bonds": 0}, "structure_from_the_learned_potentials": {"cell_angstrom": [10.5, 10.5, 30.0], "elements": "O O O O Si O O Si Si Si O O Si O O O O Si Si O O O O O Si Si O Si O O O O O Si Si Si O Si Si Si Si O O O O O O Si O O O O O O O O O O Si Si Si O O Si O O Si O O O Si O O O O O Hf O O Hf O O O O Hf O O O O O O O Hf O Hf O Hf O O Hf O O Hf Hf Hf Hf O Hf Hf O O Hf O O Hf O O O O O O Hf Hf O Hf O O O O O Hf Hf Hf O O Hf O Hf O O Hf O O O La O O La O O O La O La La La O O O O La O O La", "tags": "10110100000110001001000101100101011111111000110110010101111011101001000121111222212212211111221112221112111221121212212121112112121222221221122211111111111111111111", "positions_angstrom": [[2.715, 7.674, 9.528], [8.428, 9.501, 7.589], [1.341, 2.562, 9.653], [0.702, 0.246, 19.76], [6.46, 1.243, 6.113], [4.826, 7.726, 11.054], [7.334, 5.438, 5.83], [0.918, 10.482, 6.627], [5.293, 10.36, 8.358], [8.407, 6.592, 6.288], [3.147, 2.494, 6.196], [4.569, 5.498, 9.95], [5.889, 8.891, 10.73], [2.041, 4.934, 6.166], [6.105, 4.55, 8.08], [6.341, 0.931, 7.705], [5.257, 10.202, 9.968], [0.314, 2.493, 8.44], [7.405, 8.448, 8.285], [1.276, 10.04, 11.29], [0.814, 1.424, 7.35], [8.409, 8.034, 5.458], [5.873, 8.886, 7.896], [5.148, 2.914, 10.108], [0.693, 5.272, 7.034], [5.157, 0.12, 12.86], [5.487, 1.541, 12.269], [3.574, 0.929, 6.241], [9.287, 2.164, 8.833], [3.696, 10.11, 12.392], [3.861, 0.274, 7.717], [5.309, 0.15, 14.454], [2.281, 0.068, 5.729], [10.29, 9.399, 10.985], [4.72, 7.003, 20.081], [2.269, 8.679, 14.766], [5.427, 5.651, 14.025], [1.248, 7.884, 8.782], [9.054, 1.751, 10.416], [5.609, 4.059, 13.719], [10.141, 1.673, 15.841], [7.872, 6.982, 7.78], [10.147, 10.115, 5.679], [5.003, 0.852, 5.443], [6.207, 9.451, 12.271], [0.084, 8.205, 9.887], [0.218, 3.897, 7.699], [6.198, 2.603, 11.31], [9.614, 8.802, 12.32], [9.927, 5.966, 6.263], [1.153, 6.205, 8.262], [2.748, 5.991, 11.734], [7.592, 0.254, 5.453], [2.911, 9.472, 16.044], [3.555, 4.084, 8.207], [7.457, 1.917, 10.646], [7.88, 6.767, 15.304], [6.447, 3.899, 12.273], [2.15, 0.119, 12.491], [6.264, 4.364, 6.448], [3.617, 6.681, 10.563], [9.392, 0.149, 10.476], [9.776, 2.68, 11.516], [4.898, 4.13, 9.12], [2.153, 1.671, 12.813], [6.743, 2.852, 5.998], [3.355, 4.049, 6.581], [1.582, 9.86, 13.866], [0.94, 9.397, 7.831], [4.732, 4.597, 5.893], [8.635, 9.6, 5.98], [7.25, 8.454, 9.937], [4.488, 9.537, 22.742], [8.036, 5.978, 18.421], [1.426, 8.468, 18.296], [6.079, 0.47, 19.967], [1.784, 6.243, 20.356], [7.257, 0.79, 24.501], [1.959, 9.535, 22.535], [0.717, 2.537, 24.124], [7.256, 7.793, 24.513], [7.763, 2.916, 18.528], [7.256, 4.286, 24.508], [4.813, 4.291, 24.55], [10.202, 9.658, 18.344], [4.813, 7.785, 24.553], [4.492, 2.539, 22.737], [10.092, 5.224, 16.532], [8.4, 0.779, 20.897], [2.558, 4.307, 20.685], [1.082, 2.186, 15.497], [3.593, 6.589, 18.936], [5.962, 2.538, 24.13], [9.735, 9.536, 22.744], [4.376, 1.064, 19.08], [4.081, 3.517, 13.589], [7.149, 2.397, 20.321], [4.815, 0.79, 24.553], [7.208, 6.046, 22.552], [5.96, 9.537, 24.134], [0.535, 4.744, 13.623], [5.27, 2.82, 19.779], [9.359, 4.132, 18.193], [0.711, 6.038, 24.126], [1.661, 2.478, 20.3], [2.085, 9.463, 20.357], [0.06, 3.107, 19.366], [3.374, 7.787, 23.021], [5.956, 6.038, 24.134], [8.222, 4.278, 20.814], [0.877, 7.911, 20.778], [8.621, 7.789, 23.035], [3.44, 3.943, 16.155], [7.206, 9.539, 22.548], [7.465, 6.08, 20.367], [4.49, 6.039, 22.733], [10.069, 4.291, 24.555], [8.22, 9.332, 18.633], [2.01, 7.791, 24.5], [3.499, 7.682, 20.967], [9.737, 6.041, 22.74], [0.708, 6.775, 17.074], [7.375, 9.547, 20.439], [4.95, 1.423, 17.206], [3.376, 4.289, 23.018], [9.686, 8.116, 16.998], [3.067, 0.818, 20.869], [1.963, 2.54, 22.535], [0.961, 7.746, 15.094], [2.01, 4.284, 24.493], [3.612, 8.202, 17.421], [3.378, 0.788, 23.019], [8.624, 4.29, 23.033], [10.07, 0.789, 24.553], [9.739, 2.541, 22.741], [0.715, 9.535, 24.125], [5.975, 7.992, 19.908], [8.627, 0.789, 23.03], [2.01, 0.785, 24.489], [0.566, 5.747, 18.886], [7.634, 7.718, 17.026], [1.96, 6.044, 22.54], [10.068, 7.786, 24.557], [7.212, 2.543, 22.546], [1.413, 3.54, 11.605], [2.796, 2.359, 18.701], [9.177, 1.049, 14.683], [9.528, 9.173, 14.484], [3.67, 9.586, 18.945], [9.191, 2.883, 16.44], [6.561, 3.294, 14.818], [5.822, 7.846, 14.318], [5.492, 5.59, 20.245], [3.275, 1.869, 15.241], [9.09, 4.561, 14.512], [6.981, 1.282, 16.034], [10.192, 0.438, 16.932], [5.501, 7.735, 16.887], [7.468, 9.345, 15.787], [2.655, 6.6, 16.616], [2.759, 5.465, 14.246], [8.406, 7.764, 20.934], [3.46, 7.797, 14.145], [4.2, 4.242, 18.139]]}, "structure_after_r2SCAN": {"cell_angstrom": [10.5, 10.5, 30.0], "elements": "O O O O Si O O Si Si Si O O Si O O O O Si Si O O O O O Si Si O Si O O O O O Si Si Si O Si Si Si Si O O O O O O Si O O O O O O O O O O Si Si Si O O Si O O Si O O O Si O O O O O Hf O O Hf O O O O Hf O O O O O O O Hf O Hf O Hf O O Hf O O Hf Hf Hf Hf O Hf Hf O O Hf O O Hf O O O O O O Hf Hf O Hf O O O O O Hf Hf Hf O O Hf O Hf O O Hf O O O La O O La O O O La O La La La O O O O La O O La", "tags": "10110100000110001001000101100101011111111000110110010101111011101001000121111222212212211111221112221112111221121212212121112112121222221221122211111111111111111111", "positions_angstrom": [[2.734, 7.675, 9.499], [8.428, 9.501, 7.589], [1.348, 2.554, 9.646], [0.689, 0.234, 19.714], [6.46, 1.243, 6.113], [4.841, 7.725, 11.03], [7.334, 5.438, 5.83], [0.918, 10.482, 6.627], [5.293, 10.36, 8.358], [8.407, 6.592, 6.288], [3.147, 2.494, 6.196], [4.561, 5.48, 9.969], [5.901, 8.888, 10.709], [2.041, 4.934, 6.166], [6.105, 4.55, 8.08], [6.341, 0.931, 7.705], [5.27, 10.207, 9.966], [0.314, 2.493, 8.44], [7.405, 8.448, 8.285], [1.312, 10.004, 11.244], [0.814, 1.424, 7.35], [8.409, 8.034, 5.458], [5.873, 8.886, 7.896], [5.164, 2.89, 10.075], [0.693, 5.272, 7.034], [5.178, 0.11, 12.818], [5.491, 1.551, 12.269], [3.574, 0.929, 6.241], [9.287, 2.164, 8.833], [3.727, 10.105, 12.33], [3.861, 0.274, 7.717], [5.308, 0.127, 14.418], [2.281, 0.068, 5.729], [10.317, 9.372, 10.965], [4.692, 7.003, 20.057], [2.312, 8.714, 14.744], [5.466, 5.659, 13.946], [1.258, 7.882, 8.764], [9.061, 1.722, 10.406], [5.617, 4.065, 13.641], [10.142, 1.679, 15.782], [7.872, 6.982, 7.78], [10.147, 10.115, 5.679], [5.003, 0.852, 5.443], [6.24, 9.451, 12.247], [0.093, 8.172, 9.875], [0.218, 3.897, 7.699], [6.213, 2.575, 11.272], [9.666, 8.768, 12.31], [9.927, 5.966, 6.263], [1.153, 6.205, 8.262], [2.735, 6.031, 11.716], [7.592, 0.254, 5.453], [2.925, 9.497, 16.038], [3.555, 4.084, 8.207], [7.46, 1.841, 10.643], [7.882, 6.755, 15.281], [6.465, 3.888, 12.209], [2.185, 0.113, 12.426], [6.264, 4.364, 6.448], [3.622, 6.693, 10.544], [9.423, 0.126, 10.465], [9.768, 2.663, 11.506], [4.898, 4.13, 9.12], [2.18, 1.667, 12.73], [6.743, 2.852, 5.998], [3.355, 4.049, 6.581], [1.636, 9.887, 13.829], [0.94, 9.397, 7.831], [4.732, 4.597, 5.893], [8.635, 9.6, 5.98], [7.268, 8.446, 9.935], [4.42, 9.513, 22.726], [8.027, 5.961, 18.409], [1.426, 8.464, 18.262], [6.093, 0.455, 19.868], [1.774, 6.214, 20.33], [7.189, 0.767, 24.486], [1.891, 9.511, 22.52], [0.649, 2.513, 24.108], [7.188, 7.769, 24.497], [7.777, 2.911, 18.518], [7.188, 4.262, 24.492], [4.745, 4.267, 24.534], [10.22, 9.652, 18.266], [4.745, 7.761, 24.537], [4.424, 2.515, 22.721], [10.097, 5.236, 16.493], [8.371, 0.761, 20.895], [2.52, 4.276, 20.674], [1.072, 2.199, 15.405], [3.565, 6.6, 18.914], [5.894, 2.514, 24.114], [9.667, 9.513, 22.729], [4.37, 1.052, 19.019], [4.074, 3.562, 13.514], [7.123, 2.382, 20.283], [4.747, 0.766, 24.537], [7.14, 6.022, 22.537], [5.892, 9.513, 24.118], [0.56, 4.795, 13.595], [5.254, 2.806, 19.726], [9.366, 4.133, 18.143], [0.643, 6.014, 24.11], [1.629, 2.434, 20.266], [2.069, 9.448, 20.316], [0.055, 3.113, 19.332], [3.306, 7.764, 23.006], [5.888, 6.014, 24.118], [8.167, 4.265, 20.823], [0.877, 7.888, 20.736], [8.553, 7.765, 23.019], [3.455, 3.938, 16.103], [7.138, 9.515, 22.533], [7.422, 6.061, 20.344], [4.423, 6.016, 22.718], [10.001, 4.267, 24.539], [8.253, 9.312, 18.617], [1.942, 7.767, 24.484], [3.481, 7.665, 20.957], [9.669, 6.017, 22.725], [0.733, 6.774, 17.033], [7.371, 9.537, 20.403], [4.926, 1.406, 17.151], [3.309, 4.265, 23.002], [9.698, 8.098, 16.946], [3.048, 0.794, 20.851], [1.895, 2.516, 22.52], [1.009, 7.775, 15.071], [1.942, 4.261, 24.477], [3.637, 8.202, 17.382], [3.31, 0.764, 23.003], [8.556, 4.266, 23.017], [10.002, 0.765, 24.537], [9.671, 2.517, 22.725], [0.647, 9.511, 24.11], [5.949, 7.99, 19.896], [8.559, 0.765, 23.014], [1.942, 0.762, 24.474], [0.585, 5.734, 18.834], [7.655, 7.705, 16.995], [1.892, 6.02, 22.524], [10.0, 7.762, 24.541], [7.144, 2.52, 22.531], [1.385, 3.56, 11.577], [2.765, 2.331, 18.676], [9.166, 1.071, 14.628], [9.58, 9.205, 14.461], [3.669, 9.572, 18.92], [9.2, 2.866, 16.425], [6.53, 3.281, 14.756], [5.881, 7.851, 14.278], [5.451, 5.584, 20.217], [3.279, 1.883, 15.14], [9.109, 4.582, 14.45], [6.962, 1.258, 15.941], [10.235, 0.405, 16.828], [5.525, 7.744, 16.868], [7.497, 9.339, 15.757], [2.687, 6.594, 16.588], [2.79, 5.526, 14.176], [8.358, 7.737, 20.928], [3.515, 7.842, 14.134], [4.11, 4.244, 18.101]]}, "run_times": ["melt and quench of 2 cells with the learned potential PET-MAD, 64 runs (164 atoms): 2,375 to 5,383 s each on 4 vCPUs (AMD EPYC, Intel Xeon).", "r²SCAN relaxation, 128 runs (164 atoms): 133 to 978 s each on 16 vCPUs (AMD EPYC, Intel Xeon).", "HSE06 single point, 4 runs (164 atoms): 462 to 799 s each on 16 vCPUs (AMD EPYC, Intel Xeon)."]}